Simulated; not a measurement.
{"material": "amorphous SiO₂/largely crystalline HfO₂ with an oxide layer of 75% Pm and 25% Pb", "family": "dipole layers between amorphous silica and largely crystalline hafnia", "design": {"dopant": "Pm", "codopant": "Pb", "share": 25}, "added_cations_1e14_per_cm2": {"Pb": 1.81, "Pm": 5.44}, "method": "Learned potentials made this structure. NEP89 quenched the two films, and PET-MAD relaxed them, and then, with every mass set to 25 u, melted the middle of the stack at 5000 K, held it at 3200 K for 4.5 ps, cooled it to 1400 K in 9 ps and then to 100 K, and relaxed it. r²SCAN in our DFT code at 500 eV (PAW, Γ point, dipole correction) then relaxed it for up to 12 steps, towards 0.12 eV/Å. Atoms tagged 0 stayed where the potentials put them, and those tagged 2 moved as one body. The undoped stacks' and crystalline oxides' values were calculated beforehand in our DFT code, with the same PAW files. A threshold shift is the vacuum step of a blank, which is the same stack with a layer of HfO₂, less this stack's. The learned potential is poor for open 4f shells, so it melted La in place of Pm, and only the DFT relaxation tells the two apart. There Pm is trivalent, with its 4f electrons held in the core, so their levels are left out of the gap.", "check_against_measurements": "This method missed its check: for six elements, differences between mean shifts were 0.32 V off, where 0.25 was allowed and predicting no change gives 0.44. That supports a large change's direction, and not its size. The other quantities are unchecked. No measured shift was compared for Pb. No measured shift was compared for Pm.", "limits": "There is no silicon channel, gate metal or fixed charge, and the layer was put at the interface by hand. The potentials have no explicit long-range electrostatics. PET-MAD's energies favour large dipoles more than r²SCAN's do, so it probably exaggerates differences between layers. The slab's free faces can set its gap. The melt's height is fixed by an assumed volume for each oxide, which the added thickness mostly repeats.", "note": "This is one small glass. Its step scatters from glass to glass by 0.6 to 1.2 V, depending on the layer, so only the mean of many is a prediction. A state's shares are as our DFT code divides it among the atoms, and another division would give other shares.", "caution": "Some of these results are doubtful; see the notes after them.", "zero_of_the_shifts": "The blank only adds HfO₂ to HfO₂, which should shift nothing, yet its vacuum step lies 0.26 ± 0.05 V from that of the stack with no layer, for an unknown cause. So the zero of these shifts is unsure by about that much, and those from the blank were mostly more negative than the measured ones.", "threshold_shift_of_all_cells_V": {"mean": -0.621, "standard_error": 0.069, "cells": 128, "mean_from_the_stack_with_no_layer": -0.356}, "r2SCAN": {"vacuum_step_hafnia_less_silica_eV": -1.006, "slab_gap_eV": 3.588, "highest_filled_state_shares": {"Si": 0.01, "O": 0.79, "Hf": 0.01, "Pm": 0.04, "Pb": 0.15}, "lowest_empty_state_shares": {"Si": 0.0, "O": 0.42, "Hf": 0.58, "Pm": 0.0, "Pb": 0.0}, "threshold_shift_V": -0.154, "largest_force_left_eV_per_angstrom": 0.081, "dopants": {"Pb": {"effective_coordination_number": 3.5, "oxygen_bond_angstrom": 2.373, "share_of_its_oxygens_on_Si": 0.14, "share_of_its_oxygens_on_Hf": 0.57}, "Pm": {"effective_coordination_number": 5.26, "oxygen_bond_angstrom": 2.354, "share_of_its_oxygens_on_Si": 0.46, "share_of_its_oxygens_on_Hf": 0.5}}, "Si_O_Si_bridges": 43, "oxygens_on_one_Si": 10, "O_O_bonds": 0}, "structure_from_the_learned_potentials": {"cell_angstrom": [10.5, 10.5, 30.0], "elements": "Si Si O O Si O Si O Si Si O O O O O O Si O O Si O O Si O O O O O Si O O O O Si O O Si Si O O Si O Si Si O O Si Si O O O O O O Si O O O O O O O Si O O Si O Si Si O O Si O O O O O O Hf O Hf O O O Hf O O O O O O O Hf O O Hf O O O Hf O Hf Hf Hf Hf O Hf O Hf Hf O Hf O O O O O Hf O O Hf Hf O O Hf Hf O O O O O O O O O Hf Hf O O O Hf O Hf Hf Pm Pb Pm O Pb Pm O Pm O Pm O O O O O Pm O O O", "tags": "0101000011100001110111100100111111100110000111000101011000111001111011102221111221112111112212221111212212212112212121122121211112111222112111121111111111111111111", "positions_angstrom": [[4.026, 0.804, 6.226], [6.372, 5.09, 13.632], [7.85, 9.579, 5.38], [8.143, 6.211, 9.992], [6.425, 9.243, 6.138], [7.815, 1.216, 8.594], [9.622, 6.257, 6.056], [5.628, 2.714, 8.874], [3.485, 8.198, 12.307], [2.113, 2.16, 11.141], [7.608, 3.19, 16.578], [0.784, 2.546, 5.536], [5.471, 4.987, 5.587], [0.204, 5.222, 5.355], [9.85, 6.064, 7.674], [4.471, 9.449, 12.064], [7.179, 2.484, 9.38], [1.915, 9.823, 9.531], [6.724, 6.075, 7.648], [7.211, 5.341, 9.003], [10.363, 4.463, 9.797], [3.435, 4.496, 10.125], [0.277, 4.536, 11.354], [9.876, 7.841, 5.709], [8.093, 5.905, 5.546], [1.902, 8.699, 12.038], [2.8, 4.302, 5.475], [1.184, 4.244, 7.548], [8.349, 6.214, 11.601], [3.534, 2.572, 11.8], [1.667, 6.241, 9.209], [2.21, 1.914, 9.532], [1.271, 9.944, 16.197], [4.724, 4.097, 9.168], [5.81, 5.117, 9.787], [3.598, 0.368, 7.76], [8.024, 10.09, 8.504], [8.393, 4.458, 15.831], [3.595, 6.979, 11.188], [4.524, 2.376, 6.07], [1.084, 0.961, 5.839], [5.212, 10.276, 5.754], [9.383, 9.387, 5.95], [8.774, 9.244, 11.374], [6.966, 5.88, 12.336], [2.822, 4.118, 13.922], [1.238, 4.073, 5.936], [2.177, 0.593, 8.549], [4.113, 4.438, 7.727], [1.821, 0.688, 11.779], [6.049, 7.687, 5.74], [5.61, 6.076, 14.602], [2.629, 0.649, 5.358], [8.015, 9.372, 9.946], [3.915, 3.178, 13.314], [6.734, 9.429, 7.74], [9.28, 9.691, 7.555], [1.032, 0.646, 7.426], [7.885, 3.863, 8.808], [0.832, 3.031, 11.655], [0.919, 5.555, 17.966], [10.432, 10.447, 5.257], [4.257, 4.004, 6.17], [7.196, 2.206, 10.95], [5.411, 3.835, 13.148], [1.34, 9.811, 11.034], [10.256, 9.799, 11.047], [0.467, 5.274, 8.568], [2.626, 5.867, 10.509], [8.878, 7.713, 11.923], [9.465, 5.099, 12.107], [6.55, 6.152, 6.053], [5.522, 9.762, 23.931], [7.987, 8.342, 22.588], [2.972, 9.885, 24.044], [6.567, 2.943, 20.36], [1.298, 1.008, 18.318], [0.22, 1.24, 22.007], [2.813, 2.618, 18.619], [10.495, 9.913, 24.087], [9.823, 1.339, 23.734], [3.083, 4.614, 18.916], [0.214, 8.196, 22.022], [6.746, 8.237, 18.198], [9.59, 4.676, 23.601], [4.919, 2.873, 18.254], [1.139, 2.955, 20.108], [9.514, 6.514, 20.127], [8.793, 10.275, 16.716], [0.297, 4.734, 21.941], [3.083, 6.543, 23.972], [8.011, 4.49, 22.417], [5.314, 1.398, 19.955], [0.587, 3.002, 23.881], [8.456, 6.368, 24.062], [6.743, 9.947, 22.361], [6.402, 10.044, 20.28], [3.727, 0.679, 18.901], [5.418, 4.988, 21.926], [8.039, 6.366, 18.688], [5.551, 1.286, 22.125], [5.471, 8.092, 19.802], [4.226, 8.225, 23.482], [1.916, 2.998, 22.355], [0.126, 1.055, 19.94], [2.739, 8.252, 22.068], [1.628, 9.948, 22.438], [1.504, 6.596, 20.303], [4.278, 1.039, 23.735], [2.638, 9.888, 17.754], [3.875, 2.795, 20.556], [9.648, 8.018, 23.639], [0.396, 6.428, 23.943], [4.314, 6.467, 19.888], [2.817, 4.79, 22.127], [2.165, 2.863, 16.719], [5.804, 1.729, 24.743], [4.938, 4.496, 19.927], [1.342, 9.92, 20.403], [8.674, 2.948, 24.443], [6.952, 6.317, 22.544], [0.287, 4.92, 19.742], [8.062, 0.858, 23.013], [9.119, 1.714, 18.795], [4.346, 4.926, 23.636], [7.958, 9.944, 18.493], [9.245, 8.12, 18.221], [4.118, 1.753, 14.111], [8.281, 5.856, 16.644], [3.503, 3.003, 23.806], [1.408, 8.284, 18.264], [6.962, 6.845, 20.466], [9.02, 4.404, 18.94], [5.575, 6.755, 23.919], [2.756, 1.134, 22.214], [1.71, 6.452, 22.374], [7.53, 3.095, 18.611], [5.359, 8.368, 21.831], [6.035, 4.281, 24.423], [3.98, 8.422, 18.354], [2.72, 6.626, 18.535], [3.198, 6.455, 16.584], [0.091, 8.241, 19.82], [6.864, 2.796, 23.503], [5.92, 0.791, 12.329], [8.968, 1.802, 13.174], [4.837, 7.732, 15.815], [1.519, 5.516, 11.658], [9.986, 8.481, 16.114], [5.595, 1.629, 16.09], [6.658, 1.046, 18.24], [1.671, 4.867, 15.716], [3.926, 10.143, 16.151], [2.376, 10.474, 14.257], [7.685, 4.46, 14.358], [3.424, 7.986, 13.917], [9.298, 9.916, 20.03], [6.495, 4.976, 18.636], [8.073, 10.184, 12.45], [10.361, 1.633, 16.445], [9.925, 3.945, 15.62], [0.272, 1.02, 14.293], [6.907, 1.27, 14.32]]}, "structure_after_r2SCAN": {"cell_angstrom": [10.5, 10.5, 30.0], "elements": "Si Si O O Si O Si O Si Si O O O O O O Si O O Si O O Si O O O O O Si O O O O Si O O Si Si O O Si O Si Si O O Si Si O O O O O O Si O O O O O O O Si O O Si O Si Si O O Si O O O O O O Hf O Hf O O O Hf O O O O O O O Hf O O Hf O O O Hf O Hf Hf Hf Hf O Hf O Hf Hf O Hf O O O O O Hf O O Hf Hf O O Hf Hf O O O O O O O O O Hf Hf O O O Hf O Hf Hf Pm Pb Pm O Pb Pm O Pm O Pm O O O O O Pm O O O", "tags": "0101000011100001110111100100111111100110000111000101011000111001111011102221111221112111112212221111212212212112212121122121211112111222112111121111111111111111111", "positions_angstrom": [[4.026, 0.804, 6.226], [6.448, 4.768, 13.708], [7.85, 9.579, 5.38], [8.105, 6.156, 10.035], [6.425, 9.243, 6.138], [7.815, 1.216, 8.594], [9.622, 6.257, 6.056], [5.628, 2.714, 8.874], [3.554, 8.133, 12.2], [2.114, 2.085, 11.18], [7.391, 2.636, 16.537], [0.784, 2.546, 5.536], [5.471, 4.987, 5.587], [0.204, 5.222, 5.355], [9.85, 6.064, 7.674], [4.492, 9.417, 11.996], [7.153, 2.449, 9.424], [1.883, 9.814, 9.527], [6.724, 6.075, 7.648], [7.179, 5.32, 9.015], [10.382, 4.453, 9.8], [3.409, 4.412, 10.124], [0.305, 4.497, 11.356], [9.876, 7.841, 5.709], [8.093, 5.905, 5.546], [1.963, 8.643, 12.016], [2.8, 4.302, 5.475], [1.184, 4.244, 7.548], [8.309, 6.088, 11.643], [3.541, 2.455, 11.852], [1.674, 6.23, 9.196], [2.218, 1.882, 9.564], [1.324, 9.343, 16.087], [4.708, 4.068, 9.168], [5.763, 5.123, 9.774], [3.598, 0.368, 7.76], [8.024, 10.09, 8.504], [8.339, 3.804, 15.846], [3.642, 6.934, 11.081], [4.524, 2.376, 6.07], [1.084, 0.961, 5.839], [5.212, 10.276, 5.754], [9.383, 9.387, 5.95], [8.724, 9.124, 11.357], [6.982, 5.589, 12.399], [2.792, 3.834, 14.051], [1.238, 4.073, 5.936], [2.177, 0.593, 8.549], [4.113, 4.438, 7.727], [1.772, 0.622, 11.81], [6.049, 7.687, 5.74], [5.801, 5.764, 14.752], [2.629, 0.649, 5.358], [8.043, 9.293, 9.898], [3.896, 2.926, 13.412], [6.734, 9.429, 7.74], [9.28, 9.691, 7.555], [1.032, 0.646, 7.426], [7.862, 3.839, 8.876], [0.85, 2.994, 11.67], [0.809, 4.885, 17.969], [10.432, 10.447, 5.257], [4.257, 4.004, 6.17], [7.108, 2.101, 10.979], [5.401, 3.564, 13.271], [1.323, 9.751, 11.04], [10.246, 9.623, 11.109], [0.467, 5.274, 8.568], [2.636, 5.813, 10.475], [8.745, 7.614, 11.976], [9.501, 5.049, 12.127], [6.55, 6.152, 6.053], [5.455, 9.066, 23.895], [7.921, 7.647, 22.552], [2.906, 9.19, 24.008], [6.519, 2.229, 20.29], [1.229, 0.284, 18.302], [0.143, 0.564, 21.968], [2.748, 1.917, 18.622], [10.429, 9.218, 24.051], [9.757, 0.643, 23.698], [3.03, 3.929, 18.802], [0.145, 7.489, 21.992], [6.671, 7.56, 18.148], [9.524, 3.981, 23.565], [4.84, 2.158, 18.209], [1.086, 2.26, 20.078], [9.44, 5.814, 20.152], [8.889, 9.519, 16.704], [0.238, 4.033, 21.91], [3.017, 5.848, 23.936], [7.945, 3.795, 22.381], [5.265, 0.697, 19.918], [0.521, 2.306, 23.844], [8.39, 5.673, 24.026], [6.677, 9.252, 22.325], [6.348, 9.36, 20.236], [3.651, -0.023, 18.925], [5.353, 4.289, 21.88], [7.983, 5.664, 18.682], [5.485, 0.591, 22.089], [5.408, 7.411, 19.744], [4.16, 7.53, 23.446], [1.85, 2.302, 22.319], [0.04, 0.366, 19.9], [2.673, 7.557, 22.032], [1.562, 9.253, 22.402], [1.442, 5.922, 20.256], [4.212, 0.343, 23.699], [2.607, 9.252, 17.692], [3.82, 2.121, 20.511], [9.582, 7.322, 23.603], [0.33, 5.733, 23.907], [4.239, 5.795, 19.806], [2.751, 4.095, 22.091], [2.075, 2.108, 16.702], [5.738, 1.034, 24.706], [4.872, 3.824, 19.868], [1.25, 9.226, 20.388], [8.608, 2.253, 24.407], [6.886, 5.622, 22.508], [0.2, 4.225, 19.745], [7.996, 0.163, 22.977], [9.093, 1.044, 18.687], [4.28, 4.23, 23.6], [7.908, 9.236, 18.41], [9.169, 7.402, 18.248], [4.076, 1.445, 14.131], [8.354, 5.175, 16.693], [3.436, 2.307, 23.769], [1.305, 7.656, 18.196], [6.871, 6.172, 20.436], [8.947, 3.7, 18.961], [5.509, 6.059, 23.882], [2.69, 0.439, 22.177], [1.644, 5.757, 22.337], [7.481, 2.392, 18.554], [5.272, 7.7, 21.781], [5.968, 3.586, 24.386], [3.904, 7.728, 18.228], [2.632, 5.954, 18.468], [2.948, 5.824, 16.48], [0.014, 7.552, 19.809], [6.798, 2.1, 23.467], [5.919, 0.693, 12.373], [9.02, 1.529, 13.238], [4.521, 7.205, 15.739], [1.55, 5.481, 11.645], [10.141, 7.681, 16.195], [5.516, 1.051, 16.08], [6.613, 0.348, 18.143], [1.504, 4.076, 15.862], [3.961, 9.654, 16.128], [2.405, 10.147, 14.229], [7.76, 4.026, 14.333], [3.512, 7.82, 13.792], [9.216, 9.244, 19.979], [6.432, 4.284, 18.623], [7.977, 10.086, 12.372], [10.366, 0.832, 16.44], [9.822, 3.121, 15.684], [0.309, 0.55, 14.274], [6.878, 0.91, 14.356]]}, "notes_on_the_results": {"known_limit": "Where our DFT code holds a lanthanide's 4f shell in the core, it uses pslibrary's PAW files with an added f projector. That projector was set by agreement with VASP, so a repeat in VASP isn't wholly independent. "}, "run_times": ["melt and quench of 2 cells with the learned potential PET-MAD, 64 runs (163 atoms): 2,333 to 4,987 s each on 4 vCPUs (AMD EPYC, Intel Xeon).", "r²SCAN relaxation in our DFT code, 128 runs (163 atoms): 156 to 1,598 s each on 16 vCPUs (AMD EPYC, Intel Xeon).", "HSE06 single point in our DFT code, 4 runs (163 atoms): 1,265 to 1,348 s each on 16 vCPUs (AMD EPYC, Intel Xeon)."]}